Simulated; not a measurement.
{"formula": "Zr2WO4(PO4)2", "space_group": "Pbcn", "property": "surface energy and band edges", "of": {"face": "(0 0 1)", "terminations": ["O, with P at 0.21 Å, O at 0.42 Å and O at 0.53 Å beneath it as cut", "O, with O at 0.74 Å and W at 0.85 Å beneath it as cut"]}, "method": {"name": "r²SCAN on a slab", "program": "dft"}, "notes": ["The cut breaks 3.5 Zr–O (2.04 to 2.18 Å), 1.7 P–O (1.54 Å) and 1.7 W–O (1.77 Å) bonds per nm², for the two new faces together.", "The slab's two sides differ, so its energy and stress are their means, and any pair of numbers is in the order of the terminations.", "The slab is bare and stoichiometric. A learned potential (PET-OMat) chose its cut.", "The values leave out spin–orbit coupling.", "The remaining notes are on the crystal's structure and ground state.", "In a wide-gap oxide of Ti, V, Nb, Ta, Mo or W, the gap in r²SCAN is typically 0 to 15% below the measured edge of absorption, by our tests."], "caution": "Some of these results are doubtful; see the notes after them.", "structure": {"cell": {"a": 12.385, "b": 9.23, "c": 9.407}, "sites": [["Zr", "8d", 0.1307, 0.226, 0.0479], ["W", "4c", 0, 0.5384, 0.25], ["P", "8d", 0.1433, 0.1169, 0.3947], ["O", "8d", 0.0279, 0.1698, 0.4168], ["O", "8d", 0.0701, 0.3503, 0.8727], ["O", "8d", 0.0939, 0.4263, 0.1602], ["O", "8d", 0.1517, 0.0449, 0.9289], ["O", "8d", 0.1764, 0.1412, 0.239], ["O", "8d", 0.2192, 0.2008, 0.4935]], "relaxed_in": "r²SCAN", "starting_structure": "a calculated one from the Materials Project", "slab": {"atoms": 204, "thickness_A": 28.2, "surface_cell": {"a": 9.23, "b": 12.38, "gamma": 90.0}}}, "values": {"mean_surface_energy_J_per_m2": null, "ionisation_energy_eV": null, "electron_affinity_eV": null}, "ground_state": {"method": "r²SCAN", "program": "dft", "energy_above_hull_meV_per_atom": 5, "magnetic_order": "none"}, "notes_on_the_results": {"notes": ["As cut, the slab has an electric field inside, from a polar cut or from charge that passes between its sides, and it wasn't relaxed. Another termination of this face needn't have one. Such a field tilts a slab's levels, and makes its energy depend on its thickness. So its figures are unreliable, and none is given as a value."], "on_the_method": {"known_error": "None applies, since it gives no value."}}, "run_times": {"this_property": ["The learned potential PET-OMat, first guess at the structure, which DFT may not use (68 atoms): 21 s on 4 vCPUs (AMD EPYC).", "The learned potential PET-OMat, screening and relaxations of candidate slabs, 6 runs: from 9 s (at most 128 atoms) to 22 min (at most 200 atoms, 8 faces) on 16 vCPUs, summing to 39 min.", "r²SCAN relaxation in a fixed cell, 5 runs (4 k-points, cell with vacuum): from 30 s (68 atoms, 5 steps) to 3.0 min (204 atoms, 9 steps) on 16 vCPUs (AMD EPYC), summing to 9.1 min.", "r²SCAN single point, 13 runs: from 9 s (68 atoms, 18 k-points) to 11 min (204 atoms, 30 k-points, cell with vacuum) on 16 vCPUs, summing to 20 min.", "r²SCAN single point with band energies, 3 runs: from 10 s (68 atoms, 8 k-points, bands at 1 k-point) to 3.9 min (204 atoms, 6 k-points, bands at 14 k-points, cell with vacuum) on 16 vCPUs (AMD EPYC), summing to 6.2 min.", "r²SCAN single point with band energies (68 atoms, 4 k-points, bands at 1 k-point): 32 s on 4 vCPUs (AMD EPYC).", "HSE06 single point with band energies (68 atoms, 4 k-points, bands at 3 k-points): 31 s on 32 vCPUs (AMD EPYC).", "HSE06 single point, 2 runs (cell with vacuum): 80 s (68 atoms, 4 k-points) and 3.2 min (136 atoms, 2 k-points) on 16 vCPUs (AMD EPYC).", "Together these used 22 vCPU-hours.", "These runs were for 4 cuts of its faces together."]}}